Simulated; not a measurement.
{"formula": "HfAs2", "space_group": "Pnma", "property": "surface energy and work function", "of": {"face": "(1 0 0)", "termination": "As, with As at 0.25 Å and Hf at 0.98 Å beneath it as cut"}, "method": {"name": "r²SCAN on a slab", "program": "dft", "known_error": "In our r²SCAN tests, work functions were 0.2 eV too low on average and up to 0.7 (37 faces of 16 crystals), and five elements' mean surface energies within 21% of measurement; compounds' are untested."}, "notes": ["The surface stress is rough: in our test on one face of a metal, it went from 0.8 to 1.9 N/m with the mesh and the thickness.", "The cut breaks 18.1 Hf–As (2.80 to 2.87 Å) and 6.0 As–As (2.56 Å) bonds per nm², for the two new faces together.", "The slab is bare and stoichiometric. A learned potential (PET-OMat) chose its cut and starting positions, from which r²SCAN relaxed it. A reconstruction may have been missed, and no other thickness was tried.", "The values leave out spin–orbit coupling."], "caution": "The crystal's structure or ground state is in some doubt; see the notes after the results.", "values": {"surface_energy_J_per_m2": 1.3, "work_function_eV": 4.87, "tensile_surface_stress_averaged_over_directions_N_per_m": 2.3, "outer_atoms_move_out_from_slab_middle_A": {"As": -0.08}}, "structure": {"cell": {"a": 6.801, "b": 3.697, "c": 8.975}, "sites": [["Hf", "4c", 0.2262, 0.25, 0.1618], ["As", "4c", 0.0816, 0.25, 0.8522], ["As", "4c", 0.1183, 0.25, 0.4579]], "relaxed_in": "r²SCAN", "starting_structure": "a calculated one from the Materials Project", "slab": {"atoms": 24, "thickness_A": 13.6, "surface_cell": {"a": 3.7, "b": 8.98, "gamma": 90.0}}}, "ground_state": {"method": "r²SCAN", "program": "dft", "energy_above_hull_meV_per_atom": 0, "magnetic_order": "none"}, "notes_on_the_results": {"notes": ["The remaining notes are on the crystal's structure and ground state.", "Learned potentials relaxed some other structures of this formula and put them higher, and DFT didn't calculate them, so one may still be lower."]}, "run_times": {"this_property": ["The learned potential PET-OMat, first guess at the structure, which DFT may not use (12 atoms): 7 s on 4 vCPUs (Intel Xeon).", "The learned potential PET-OMat, screening and relaxations of candidate slabs, 3 runs (at most 112 atoms): from 46 s (1 face) to 4.0 min (14 faces) on 16 vCPUs (AMD EPYC), summing to 5.5 min.", "r²SCAN relaxation in a fixed cell, 3 runs (cell with vacuum, 6 steps): from 41 s (24 atoms, 50 k-points) to 2.2 min (60 atoms, 20 k-points) on 16 vCPUs (AMD EPYC), summing to 4.1 min.", "r²SCAN single point, 6 runs: from 17 s (12 atoms, 960 k-points) to 2.7 min (60 atoms, 42 k-points, cell with vacuum) on 16 vCPUs (AMD EPYC), summing to 5.5 min.", "Together these used 4.0 vCPU-hours.", "These runs were for 3 cuts of its faces together."]}}